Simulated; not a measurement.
{"formula": "SrTe2O6", "space_group": "P312", "property": "band gap", "method": {"name": "HSE06, without phonons or spin–orbit coupling, but for the values that name the coupling", "program": "dft", "known_error": "In our tests on 150 semiconductors to which it gave 1 to 4 eV, HSE06 missed the measured gap by 0.3 eV on average, and was up to about 1 eV too narrow in ionic ones."}, "notes": ["HSE06's band edges were sought on its k-mesh, at points where the ground state's bands lie at or near their edges, and where its own levels pointed to a narrower gap. So a place that symmetry doesn't fix is usually taken from those bands, and is only rough.", "The change that spin–orbit coupling makes to the gap is from HSE06 made self-consistent with it.", "In our tests on 16 gaps under 4 eV, HSE06 with the coupling was 0.2 eV narrower than measured on average, and it can be 1 eV narrower in an ionic crystal.", "Coordinates of k are in the reciprocal axes of the conventional cell."], "caution": "The crystal's structure or ground state is in some doubt; see the notes after the results.", "structure": {"cell": {"a": 5.53, "c": 5.237}, "sites": [["Sr", "1a", 0, 0, 0], ["Te", "1d", "1/3", "2/3", 0.5], ["Te", "1f", "2/3", "1/3", 0.5], ["O", "6l", 0.0334, 0.3884, 0.7085]], "relaxed_in": "r²SCAN", "starting_structure": "a calculated one from the Open Quantum Materials Database"}, "values": {"band_gap_eV": 3.27, "gap_type": "indirect", "valence_top_at": "near k = (0.33, 0.33, 0.3)", "conduction_bottom_at": "A", "least_direct_gap_eV": 3.76, "least_direct_gap_at": "A", "band_gap_with_spin_orbit_eV": 3.19, "least_direct_gap_with_spin_orbit_eV": 3.58}, "ground_state": {"method": "r²SCAN", "program": "dft", "energy_above_hull_meV_per_atom": 119, "band_gap_eV": 2.6, "band_gap_with_spin_orbit_eV": 2.53, "magnetic_order": "none"}, "notes_on_the_results": {"notes": ["The remaining notes are on the crystal's structure and ground state.", "Another structure of this formula, one built by analogy with a form of BaTe₂O₆, in space group Cmcm, lies 58 meV per atom below the crystal."]}, "run_times": {"this_property": ["HSE06 single point with band energies, 2 runs (9 atoms): 13 s (36 k-points, bands at 1 k-point) and 25 s (80 k-points, bands at 4 k-points) on 16 vCPUs (AMD EPYC).", "HSE06+SOC single point with band energies (9 atoms, 36 k-points, bands at 1 k-point): 86 s on 16 vCPUs (AMD EPYC).", "Together these used 33 vCPU-minutes."]}}